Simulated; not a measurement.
{"formula": "Ba3InAs3", "space_group": "Pnma", "property": "infrared spectrum", "method": {"name": "r²SCAN+rVV10, from the harmonic vibrations at Γ and the Born charges, with the response to a field in r²SCAN", "program": "dft", "known_error": "In our tests of r²SCAN on 200 measured infrared and Raman lines of 41 crystals, half of the frequencies were within 1.6% and nine in ten within 7%, soft ones worst, but no intensity was compared with a measurement."}, "notes": ["By symmetry, the optical modes are 14Ag + 7B1g + 14B2g + 7B3g, seen in Raman spectra alone; 13B1u + 6B2u + 13B3u, seen in infrared spectra alone; and 7Au, seen in neither.", "Only a few kinds of bond are examined in naming a mode's motion, so it may also stretch others.", "The lines are at their harmonic, transverse frequencies. Stability away from Γ wasn't calculated. Intensities are areas, averaged over directions and for a mole of the formula as it's written. A relative one has the largest as 100, and is null where symmetry forbids the line. Brackets give the direction of the field that is absorbed. Only the main shares of the kinetic energy are given."], "caution": "The crystal's structure or ground state is in some doubt; see the notes after the results.", "structure": {"cell": {"a": 13.985, "b": 4.617, "c": 14.43}, "sites": [["Ba", "4c", 0.0805, 0.25, 0.108], ["Ba", "4c", 0.2773, 0.25, 0.3001], ["Ba", "4c", 0.3641, 0.25, 0.0012], ["In", "4c", 0.0548, 0.25, 0.7031], ["As", "4c", 0.042, 0.25, 0.3507], ["As", "4c", 0.087, 0.25, 0.8853], ["As", "4c", 0.2336, 0.25, 0.628]], "relaxed_in": "r²SCAN+rVV10", "starting_structure": "a measured one from the Crystallography Open Database"}, "values": {"infrared_active_lines": 32, "strongest_line_cm-1": 132, "its_intensity_km_per_mol": 391, "total_intensity_km_per_mol": 1789, "highest_polar_longitudinal_frequency_cm-1": 207, "lines": [{"frequency_cm-1": 29, "symmetry": "B3u (∥ a)", "relative_intensity": 0, "raman_active": false, "kinetic_energy": "Ba 70%, As 26%"}, {"frequency_cm-1": 32, "symmetry": "Ag", "relative_intensity": null, "raman_active": true, "kinetic_energy": "Ba 56%, As 30%"}, {"frequency_cm-1": 33, "symmetry": "Au", "relative_intensity": null, "raman_active": false, "kinetic_energy": "Ba 59%, As 25%, In 16%"}, {"frequency_cm-1": 39, "symmetry": "B3u (∥ a)", "relative_intensity": 1, "raman_active": false, "kinetic_energy": "Ba 54%, As 29%, In 17%"}, {"frequency_cm-1": 39, "symmetry": "B1g", "relative_intensity": null, "raman_active": true, "kinetic_energy": "Ba 58%, As 27%, In 16%"}, {"frequency_cm-1": 39, "symmetry": "B3g", "relative_intensity": null, "raman_active": true, "kinetic_energy": "Ba 64%, As 22%"}, {"frequency_cm-1": 40, "symmetry": "B2g", "relative_intensity": null, "raman_active": true, "kinetic_energy": "Ba 64%, As 33%"}, {"frequency_cm-1": 43, "symmetry": "B1u (∥ c)", "relative_intensity": 0, "raman_active": false, "kinetic_energy": "Ba 81%, As 17%"}, {"frequency_cm-1": 50, "symmetry": "Au", "relative_intensity": null, "raman_active": false, "kinetic_energy": "Ba 75%, As 20%"}, {"frequency_cm-1": 51, "symmetry": "Ag", "relative_intensity": null, "raman_active": true, "kinetic_energy": "Ba 76%, As 17%"}, {"frequency_cm-1": 57, "symmetry": "B2u (∥ b)", "relative_intensity": 2, "raman_active": false, "kinetic_energy": "Ba 88%"}, {"frequency_cm-1": 57, "symmetry": "B2g", "relative_intensity": null, "raman_active": true, "kinetic_energy": "Ba 58%, As 26%, In 16%"}, {"frequency_cm-1": 61, "symmetry": "B3g", "relative_intensity": null, "raman_active": true, "kinetic_energy": "Ba 82%"}, {"frequency_cm-1": 61, "symmetry": "B1u (∥ c)", "relative_intensity": 0, "raman_active": false, "kinetic_energy": "Ba 72%"}, {"frequency_cm-1": 63, "symmetry": "B1u (∥ c)", "relative_intensity": 4, "raman_active": false, "kinetic_energy": "Ba 57%, As 33%"}, {"frequency_cm-1": 65, "symmetry": "Ag", "relative_intensity": null, "raman_active": true, "kinetic_energy": "Ba 56%, As 31%"}, {"frequency_cm-1": 66, "symmetry": "B1g", "relative_intensity": null, "raman_active": true, "kinetic_energy": "Ba 85%"}, {"frequency_cm-1": 67, "symmetry": "B2g", "relative_intensity": null, "raman_active": true, "kinetic_energy": "Ba 65%, In 22%"}, {"frequency_cm-1": 70, "symmetry": "B1g", "relative_intensity": null, "raman_active": true, "kinetic_energy": "Ba 71%, In 18%"}, {"frequency_cm-1": 73, "symmetry": "Au", "relative_intensity": null, "raman_active": false, "kinetic_energy": "Ba 90%"}, {"frequency_cm-1": 74, "symmetry": "B3g", "relative_intensity": null, "raman_active": true, "kinetic_energy": "Ba 47%, In 31%, As 22%"}, {"frequency_cm-1": 74, "symmetry": "Ag", "relative_intensity": null, "raman_active": true, "kinetic_energy": "Ba 50%, In 32%, As 18%"}, {"frequency_cm-1": 75, "symmetry": "B3u (∥ a)", "relative_intensity": 3, "raman_active": false, "kinetic_energy": "Ba 72%, In 18%"}, {"frequency_cm-1": 76, "symmetry": "B2u (∥ b)", "relative_intensity": 0, "raman_active": false, "kinetic_energy": "Ba 87%"}, {"frequency_cm-1": 77, "symmetry": "Ag", "relative_intensity": null, "raman_active": true, "kinetic_energy": "Ba 78%"}, {"frequency_cm-1": 78, "symmetry": "B2g", "relative_intensity": null, "raman_active": true, "kinetic_energy": "Ba 39%, As 33%, In 28%"}, {"frequency_cm-1": 80, "symmetry": "B1u (∥ c)", "relative_intensity": 2, "raman_active": false, "kinetic_energy": "Ba 59%, In 31%"}, {"frequency_cm-1": 84, "symmetry": "B2g", "relative_intensity": null, "raman_active": true, "kinetic_energy": "Ba 67%, As 22%"}, {"frequency_cm-1": 85, "symmetry": "B1g", "relative_intensity": null, "raman_active": true, "kinetic_energy": "Ba 44%, In 28%, As 28%"}, {"frequency_cm-1": 86, "symmetry": "B3u (∥ a)", "relative_intensity": 5, "raman_active": false, "kinetic_energy": "Ba 80%"}, {"frequency_cm-1": 86, "symmetry": "B3g", "relative_intensity": null, "raman_active": true, "kinetic_energy": "Ba 66%, As 18%, In 16%"}, {"frequency_cm-1": 86, "symmetry": "B2u (∥ b)", "relative_intensity": 2, "raman_active": false, "kinetic_energy": "In 41%, Ba 32%, As 28%"}, {"frequency_cm-1": 87, "symmetry": "Au", "relative_intensity": null, "raman_active": false, "kinetic_energy": "In 37%, Ba 35%, As 28%"}, {"frequency_cm-1": 87, "symmetry": "B2g", "relative_intensity": null, "raman_active": true, "kinetic_energy": "Ba 81%"}, {"frequency_cm-1": 88, "symmetry": "B1u (∥ c)", "relative_intensity": 3, "raman_active": false, "kinetic_energy": "Ba 55%, As 29%, In 16%"}, {"frequency_cm-1": 88, "symmetry": "Ag", "relative_intensity": null, "raman_active": true, "kinetic_energy": "Ba 61%, In 22%, As 17%"}, {"frequency_cm-1": 94, "symmetry": "B3u (∥ a)", "relative_intensity": 11, "raman_active": false, "kinetic_energy": "Ba 57%, As 22%, In 22%"}, {"frequency_cm-1": 94, "symmetry": "B2g", "relative_intensity": null, "raman_active": true, "kinetic_energy": "Ba 50%, In 31%, As 19%"}, {"frequency_cm-1": 99, "symmetry": "B3u (∥ a)", "relative_intensity": 11, "raman_active": false, "kinetic_energy": "Ba 64%, In 22%"}, {"frequency_cm-1": 101, "symmetry": "B2g", "relative_intensity": null, "raman_active": true, "kinetic_energy": "Ba 82%, As 15%"}, {"frequency_cm-1": 102, "symmetry": "B1u (∥ c)", "relative_intensity": 41, "raman_active": false, "kinetic_energy": "Ba 70%, As 25%"}, {"frequency_cm-1": 102, "symmetry": "Ag", "relative_intensity": null, "raman_active": true, "kinetic_energy": "Ba 59%, As 33%"}, {"frequency_cm-1": 108, "symmetry": "B3u (∥ a)", "relative_intensity": 2, "raman_active": false, "kinetic_energy": "Ba 65%, As 33%"}, {"frequency_cm-1": 111, "symmetry": "Ag", "relative_intensity": null, "raman_active": true, "kinetic_energy": "Ba 81%"}, {"frequency_cm-1": 112, "symmetry": "B1u (∥ c)", "relative_intensity": 8, "raman_active": false, "kinetic_energy": "Ba 73%, As 18%"}, {"frequency_cm-1": 119, "symmetry": "B1u (∥ c)", "relative_intensity": 0, "raman_active": false, "kinetic_energy": "As 67%, Ba 19%"}, {"frequency_cm-1": 122, "symmetry": "B3u (∥ a)", "relative_intensity": 7, "raman_active": false, "kinetic_energy": "As 62%, Ba 32%"}, {"frequency_cm-1": 122, "symmetry": "Ag", "relative_intensity": null, "raman_active": true, "kinetic_energy": "As 57%, Ba 37%"}, {"frequency_cm-1": 123, "symmetry": "B2g", "relative_intensity": null, "raman_active": true, "kinetic_energy": "As 64%, Ba 31%"}, {"frequency_cm-1": 125, "symmetry": "B2u (∥ b)", "relative_intensity": 22, "raman_active": false, "kinetic_energy": "As 89%"}, {"frequency_cm-1": 125, "symmetry": "Au", "relative_intensity": null, "raman_active": false, "kinetic_energy": "As 86%"}, {"frequency_cm-1": 126, "symmetry": "B1g", "relative_intensity": null, "raman_active": true, "kinetic_energy": "As 86%"}, {"frequency_cm-1": 126, "symmetry": "B3g", "relative_intensity": null, "raman_active": true, "kinetic_energy": "As 83%, Ba 17%"}, {"frequency_cm-1": 131, "symmetry": "B1u (∥ c)", "relative_intensity": 35, "raman_active": false, "kinetic_energy": "As 71%, Ba 21%"}, {"frequency_cm-1": 131, "symmetry": "Au", "relative_intensity": null, "raman_active": false, "kinetic_energy": "As 75%, Ba 21%"}, {"frequency_cm-1": 132, "symmetry": "B3g", "relative_intensity": null, "raman_active": true, "kinetic_energy": "As 77%, Ba 20%"}, {"frequency_cm-1": 132, "symmetry": "B2u (∥ b)", "relative_intensity": 100, "raman_active": false, "kinetic_energy": "As 74%, Ba 25%"}, {"frequency_cm-1": 133, "symmetry": "B1g", "relative_intensity": null, "raman_active": true, "kinetic_energy": "As 73%, Ba 26%"}, {"frequency_cm-1": 135, "symmetry": "B3u (∥ a)", "relative_intensity": 26, "raman_active": false, "kinetic_energy": "As 75%, Ba 22%"}, {"frequency_cm-1": 135, "symmetry": "B2g", "relative_intensity": null, "raman_active": true, "kinetic_energy": "As 80%, Ba 20%"}, {"frequency_cm-1": 136, "symmetry": "Ag", "relative_intensity": null, "raman_active": true, "kinetic_energy": "As 76%, Ba 22%"}, {"frequency_cm-1": 142, "symmetry": "Ag", "relative_intensity": null, "raman_active": true, "kinetic_energy": "As 84%"}, {"frequency_cm-1": 145, "symmetry": "B2u (∥ b)", "relative_intensity": 51, "raman_active": false, "kinetic_energy": "As 64%, In 32%", "motion": "stretches In–As"}, {"frequency_cm-1": 145, "symmetry": "B1g", "relative_intensity": null, "raman_active": true, "kinetic_energy": "As 63%, In 34%", "motion": "stretches In–As"}, {"frequency_cm-1": 145, "symmetry": "B3u (∥ a)", "relative_intensity": 29, "raman_active": false, "kinetic_energy": "As 71%, In 16%"}, {"frequency_cm-1": 146, "symmetry": "Au", "relative_intensity": null, "raman_active": false, "kinetic_energy": "As 64%, In 31%", "motion": "stretches In–As"}, {"frequency_cm-1": 146, "symmetry": "B3g", "relative_intensity": null, "raman_active": true, "kinetic_energy": "As 63%, In 32%", "motion": "stretches In–As"}, {"frequency_cm-1": 147, "symmetry": "B1u (∥ c)", "relative_intensity": 2, "raman_active": false, "kinetic_energy": "As 76%, Ba 19%"}, {"frequency_cm-1": 152, "symmetry": "B2g", "relative_intensity": null, "raman_active": true, "kinetic_energy": "As 73%, Ba 23%"}, {"frequency_cm-1": 159, "symmetry": "Ag", "relative_intensity": null, "raman_active": true, "kinetic_energy": "As 86%"}, {"frequency_cm-1": 161, "symmetry": "B3u (∥ a)", "relative_intensity": 3, "raman_active": false, "kinetic_energy": "As 90%", "motion": "stretches In–As"}, {"frequency_cm-1": 167, "symmetry": "Ag", "relative_intensity": null, "raman_active": true, "kinetic_energy": "As 60%, In 35%", "motion": "stretches In–As"}, {"frequency_cm-1": 167, "symmetry": "B1u (∥ c)", "relative_intensity": 9, "raman_active": false, "kinetic_energy": "As 74%, In 19%", "motion": "stretches In–As"}, {"frequency_cm-1": 168, "symmetry": "B2g", "relative_intensity": null, "raman_active": true, "kinetic_energy": "As 85%"}, {"frequency_cm-1": 174, "symmetry": "B3u (∥ a)", "relative_intensity": 33, "raman_active": false, "kinetic_energy": "As 58%, In 36%", "motion": "stretches In–As"}, {"frequency_cm-1": 178, "symmetry": "B1u (∥ c)", "relative_intensity": 16, "raman_active": false, "kinetic_energy": "As 75%, In 17%", "motion": "stretches In–As"}, {"frequency_cm-1": 182, "symmetry": "B2g", "relative_intensity": null, "raman_active": true, "kinetic_energy": "As 57%, In 37%", "motion": "stretches In–As"}, {"frequency_cm-1": 194, "symmetry": "B1u (∥ c)", "relative_intensity": 28, "raman_active": false, "kinetic_energy": "As 62%, In 35%", "motion": "stretches In–As"}, {"frequency_cm-1": 199, "symmetry": "B3u (∥ a)", "relative_intensity": 0, "raman_active": false, "kinetic_energy": "As 68%, In 25%", "motion": "stretches In–As"}, {"frequency_cm-1": 200, "symmetry": "Ag", "relative_intensity": null, "raman_active": true, "kinetic_energy": "As 65%, In 31%", "motion": "stretches In–As"}, {"frequency_cm-1": 204, "symmetry": "B2g", "relative_intensity": null, "raman_active": true, "kinetic_energy": "As 68%, In 27%", "motion": "stretches In–As"}]}, "ground_state": {"method": "r²SCAN+rVV10", "program": "dft", "energy_above_hull_meV_per_atom": 0, "magnetic_order": "none"}, "notes_on_the_results": {"notes": ["The Born charges, as means over directions and each element's atoms, are 2.51 for Ba, 2.14 for In and −3.23 for As. A line's dipole needn't follow from the mean Born charges, since their principal values run from 1.98 to 3.42 for Ba, from 1.52 to 2.95 for In and from −4.08 to −2.75 for As.", "The remaining notes are on the crystal's structure and ground state.", "An estimate puts this formula's other structure higher. It rests on a stored DFT result in the DFT code's r²SCAN, shifted by a fit to the scale of the DFT code's r²SCAN+rVV10. Only the shift depends on a structure that a learned potential relaxed.", "At its size, the gap in r²SCAN+rVV10 is typically 20 to 40% too narrow, by our tests, and can be under half the real one."]}, "run_times": {"this_property": ["r²SCAN+rVV10 finite-difference Γ-point phonons with their ground state (28 atoms, 40 k-points): 4.4 min on 16 vCPUs (AMD EPYC 9R45).", "r²SCAN DFPT permittivity and Born charges with their ground state (28 atoms, 40 k-points, further k-points of its own for the field's response): 11 s on one H100 GPU.", "Together these used 70 vCPU-minutes and 11 s of an H100."]}}